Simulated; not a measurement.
{"formula": "SrY2Se4", "space_group": "Cmcm", "property": "relaxed structure and formation energy", "method": {"name": "r²SCAN+rVV10", "program": "dft", "known_error": "On compounds with a large volume per atom in our tests, it missed measured formation enthalpies by 0.06 eV per atom and volumes by 1.7% on average. Its competing phases and elements may have used one too. Put on one zero, their energies agreed within 0.13 meV per atom in nine of ten, but about one magnetic run in fifty ended in another state."}, "notes": ["A learned potential took the relaxation's first steps, and DFT finished it. No distortion of lower symmetry was looked for, except any that an order of spins or orbitals brings, so the crystal may be unstable against one.", "The hull is built from a list of measured and predicted phases of these elements, in the same method. Most of those were relaxed by a learned potential and then loosely by DFT, which in a few left the potential's cell as it was.", "In our tests the cohesive energies of 22 transition metals missed by 0.4 eV per atom on average, and a compound carries its elements' errors in proportion.", "A label such as Se1 counts that element's sites, in the structure's order.", "The formation energy is relative to fcc Sr (ferromagnetic in r²SCAN+rVV10, unlike the real metal; the moments lower that metal by about 8 meV per Sr atom), hcp Y (ferromagnetic in r²SCAN+rVV10, unlike the real metal; the moments lower that metal by about 40 meV per Y atom) and trigonal Se.", "The gap in r²SCAN+rVV10 is typically 20 to 30% too narrow, by our tests."], "values": {"formation_energy_eV_per_atom": -2.268, "energy_above_hull_meV_per_atom": 13, "cohesive_energy_eV_per_atom": 5.33, "band_gap_eV": 1.34, "gap_is_direct": false, "least_direct_gap_eV": 1.71, "density_g_per_cm3": 4.99, "volume_Å3_per_atom": 27.65, "magnetic_order": "none", "dimensions_of_bonding": 3, "is_polar": false, "nearest_neighbours_Å": {"Y–Se": 2.77, "Sr–Se": 3.02}, "neighbours": {"Sr": "8 Se (2 at 3.02, 4 at 3.19 and 2 at 3.81 Å) [1 more Se at 4.52 Å]", "Y": "6 Se at 2.77 to 2.90 Å [YSe₆ octahedron, angles 86 to 93°]", "Se1": "4 Y at 2.90 Å and 2 Sr at 3.81 Å", "Se2": "2 Y at 2.77 Å and 2 Sr at 3.02 Å", "Se3": "3 Y (2 at 2.84 and 1 at 2.88 Å) and 2 Sr at 3.19 Å"}, "lowest_mixture_of_other_formulas": [{"formula": "Y2Se3", "space_group": "Fddd", "share_of_atoms": 0.714, "formation_energy_eV_per_atom": -2.192, "structure_is_from": "the Materials Project"}, {"formula": "SrSe", "space_group": "Fm-3m", "share_of_atoms": 0.286, "formation_energy_eV_per_atom": -2.388, "structure_is_from": "the Materials Project"}], "energy_above_that_mixture_meV_per_atom": -20}, "measured": ["Measured on SrY2Se4 (CaFe2O4 type, Pnma): density 5 g/cm³ (X-ray density)."], "structure": {"cell": {"a": 4.111, "b": 13.48, "c": 13.97}, "sites": [["Sr", "4c", 0, 0.1124, 0.25], ["Y", "8f", 0, 0.3655, 0.0687], ["Se", "4a", 0, 0, 0], ["Se", "4c", 0, 0.4478, 0.25], ["Se", "8f", 0, 0.2712, 0.616]], "relaxed_in": "r²SCAN+rVV10", "before_relaxation": {"source": "a calculated one from the Alexandria database", "space_group": "Cmcm", "cell": {"a": 4.143, "b": 13.593, "c": 14.107}, "sites": [["Sr", "4c", 0, 0.1115, 0.25], ["Y", "8f", 0, 0.3655, 0.0686], ["Se", "4a", 0, 0, 0], ["Se", "4c", 0, 0.4476, 0.25], ["Se", "8f", 0, 0.2709, 0.6157]]}}, "notes_on_the_results": {"notes": ["Through its 8 Se, Sr shares faces with 2 Sr, edges with 10 Y, and corners with 2 Sr and 4 Y. Through its 6 Se, Y shares edges with 5 Sr and 5 Y, and corners with 2 Sr and 3 Y (Y–Se–Y 133 to 180°).", "The crystal lies 13 meV per atom above another structure of this formula, one from the Materials Project in space group Pnma. That structure has a formation energy of −2.282 eV per atom and 27.6 Å³ per atom, and is listed with 28 atoms in its primitive cell. On its own mesh of k-points, that structure's gap is 1.8 eV in r²SCAN+rVV10. The Materials Project or the COD lists a sample in that space group.", "No moments survive from a start with parallel spins.", "The band gap is indirect, from Γ to the zone-boundary point k = (0, 1, 0). The least direct gap lies at a point near k = (0, 0.74, 0). Here k is in the reciprocal axes of the conventional cell."]}, "run_times": {"relaxation_and_ground_state": ["The learned potential PET-MAD, first guess at the structure, which DFT may not use (14 atoms): 14 s on 4 vCPUs (AMD EPYC).", "r²SCAN+rVV10 single point, 2 runs (14 atoms): 22 s (96 k-points) and 23 s (24 k-points, spin-polarised) on 4 vCPUs (AMD EPYC).", "r²SCAN+rVV10 relaxation (14 atoms, 24 k-points, 5 steps): 11 s on 16 vCPUs (AMD EPYC).", "r²SCAN+rVV10 single point with band energies (14 atoms, 24 k-points, bands at 60 k-points): 14 s on 16 vCPUs (AMD EPYC).", "r²SCAN+rVV10 single point with band energies, 2 runs (14 atoms, 24 k-points): 14 s (bands at 10 k-points) and 15 s (bands at 20 k-points) on 4 vCPUs (AMD EPYC).", "Together these used 13 vCPU-minutes."]}}